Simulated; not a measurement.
{"formula": "C11H9ClN2O4", "space_group": "P-1", "property": "effective masses", "method": {"name": "r²SCAN+rVV10 without spin–orbit coupling or phonons, as the bare bands' conductivity masses, averaged over each edge's carriers at 300 K", "program": "The DFT code and BoltzTraP2 26.3.1"}, "notes": ["A carrier's mass is the harmonic mean over directions.", "The distance to the next band is the least at one k-point, among the states within 0.1 eV of the edge.", "A density-of-states mass gives the effective density of states at 300 K, and can lie under the conductivity mass where a band isn't parabolic.", "Values are capped at 50 mₑ. A heavier mass is only rough, and the interpolation's noise can make it far too light.", "Coordinates of k are in the reciprocal axes of the conventional cell."], "caution": "Some of these results are doubtful; see the notes after them.", "structure": {"cell": {"a": 7.49, "b": 7.184, "c": 11.179, "alpha": 107.3, "beta": 98.57, "gamma": 104.9}, "sites": [["C", "2i", 0.035, 0.3974, 0.1834], ["C", "2i", 0.0353, 0.2064, 0.9541], ["C", "2i", 0.078, 0.0679, 0.7335], ["C", "2i", 0.1172, 0.0126, 0.317], ["C", "2i", 0.12, 0.3232, 0.0889], ["C", "2i", 0.1363, 0.5215, 0.3126], ["C", "2i", 0.1501, 0.1683, 0.8656], ["C", "2i", 0.1625, 0.8701, 0.1011], ["C", "2i", 0.17, 0.62, 0.822], ["C", "2i", 0.2335, 0.9798, 0.2321], ["C", "2i", 0.3403, 0.5854, 0.3778], ["H", "2i", 0.1758, 0.1001, 0.4189], ["H", "2i", 0.1743, 0.0477, 0.6711], ["H", "2i", 0.232, 0.5634, 0.8932], ["H", "2i", 0.2629, 0.851, 0.0422], ["H", "2i", 0.2604, 0.777, 0.8414], ["H", "2i", 0.2728, 0.3622, 0.1192], ["H", "2i", 0.3542, 0.5561, 0.4686], ["H", "2i", 0.4153, 0.5018, 0.3169], ["H", "2i", 0.4087, 0.7501, 0.401], ["O", "2i", 0.0462, 0.7043, 0.4892], ["O", "2i", 0.1738, 0.4942, 0.6964], ["O", "2i", 0.4254, 0.1835, 0.9975], ["O", "2i", 0.4521, 0.3336, 0.8562], ["N", "2i", 0.0182, 0.5863, 0.3787], ["N", "2i", 0.3568, 0.2348, 0.9104], ["Cl", "2i", 0.4782, 0.0879, 0.2939]], "relaxed_in": "r²SCAN+rVV10", "starting_structure": "a measured one from the Crystallography Open Database"}, "values": {"electron_mass_mₑ": 18, "electron_masses_by_direction_mₑ": {"along b": 8.3, "at 6° from [10−1]": 25, "at 26° from [111]": "over 50"}, "electron_density_of_states_mass_mₑ": 10, "effective_density_of_conduction_states_at_300_K_per_cm3": 8.4e+20, "conduction_bottom_at": "zone-boundary point k = (0, 0, 0.5)", "distance_to_the_next_conduction_band_eV": 0.04, "hole_mass_mₑ": 4.9, "hole_masses_by_direction_mₑ": {"at 14° from the normal to the ab plane": 2.4, "at 7° from b": 5.9, "at 3° from the normal to the bc plane": 40}, "hole_density_of_states_mass_mₑ": 5.6, "effective_density_of_valence_states_at_300_K_per_cm3": 3.3e+20, "valence_top_at": "zone-boundary point k = (0.5, 0, 0)", "distance_to_the_next_valence_band_eV": 0.2}, "ground_state": {"method": "r²SCAN+rVV10", "program": "dft", "energy_above_hull_meV_per_atom": 510, "magnetic_order": "none"}, "notes_on_the_results": {"notes": ["Electrons, whose edge lies at the zone-boundary point k = (0, 0, 0.5): 8.27 mₑ along b, 24.7 at 6° from [10−1] and 150 at 26° from [111], with a harmonic mean of 17.8. Their density-of-states mass, with all bands and valleys, is 10.4 mₑ. At the edge's own wavevector, the next band lies 0.26 eV higher. Among the states within 0.1 eV of the edge, that vertical distance falls to about 0.04 eV.", "A check of the slopes at some points suggests that the interpolation makes the holes about 8% too heavy.", "The remaining notes are on the crystal's structure and ground state.", "Its volume ends 7% smaller and its cell's b ends 7% shorter than in the measured structure from which it began. The calculation leaves out thermal and zero-point expansion.", "In our tests on crystals of molecules, so narrow a gap in r²SCAN+rVV10 was typically 25 to 40% narrower than HSE06's, which may itself be too narrow."], "on_the_method": {"known_error": "We have no test on crystals of molecules or on bands as narrow as its electrons' and holes', whose masses depend strongly on the functional, and whose real carriers often hop as small polarons."}}, "run_times": {"this_property": ["r²SCAN+rVV10 single point with band energies, 4 runs (54 atoms, 18 k-points): from 30 s (bands at 299 k-points) to 97 s (bands at 320 k-points) on 16 vCPUs, summing to 3.3 min.", "BoltzTraP2, band interpolation and Boltzmann transport (54 atoms, 4 bands, 320 irreducible k-points): 3 s on 4 vCPUs (AMD EPYC).", "Together these used 53 vCPU-minutes."]}}